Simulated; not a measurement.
{"formula": "Hf4Ir5Zn", "space_group": "P4/mmm", "property": "relaxed structure and formation energy", "method": {"name": "r²SCAN", "program": "dft", "known_error": "On alloys and other crystals with few anions or none in our tests, it missed measured formation enthalpies by 0.05 eV per atom and volumes by 1.5% on average. Its competing phases and elements may have used any of our builds. Put on one zero, their energies agreed within 0.13 meV per atom in nine of ten, but about one magnetic run in fifty ended in another state."}, "notes": ["A learned potential took the relaxation's first steps, and DFT finished it. No distortion of lower symmetry was looked for, except any that an order of spins or orbitals brings, so the crystal may be unstable against one.", "The values with spin–orbit coupling rest on a further run, with no atom moved. All the others leave it out.", "The hull is built from a list of measured and predicted phases of these elements, in the same method. Most of those were relaxed by a learned potential and then loosely by DFT, which in a few left the potential's cell as it was.", "In our tests the cohesive energies of 22 transition metals missed by 0.4 eV per atom on average, and a compound carries its elements' errors in proportion.", "The states at the Fermi level are averaged over about 0.1 eV.", "A label such as Hf1 counts that element's sites, in the structure's order.", "The formation energy is relative to hcp Hf, fcc Ir and hcp Zn.", "Our list of phases has no other structure of this formula, so none was compared."], "structure": {"cell": {"a": 3.325, "c": 15.111}, "sites": [["Hf", "2g", 0, 0, 0.1039], ["Hf", "2g", 0, 0, 0.3137], ["Ir", "1c", 0.5, 0.5, 0], ["Ir", "2h", 0.5, 0.5, 0.2046], ["Ir", "2h", 0.5, 0.5, 0.4073], ["Zn", "1b", 0, 0, 0.5]], "relaxed_in": "r²SCAN", "before_relaxation": {"source": "a calculated one from the Alexandria database", "space_group": "P4/mmm", "cell": {"a": 3.348, "c": 15.158}, "sites": [["Hf", "2g", 0, 0, 0.1032], ["Hf", "2g", 0, 0, 0.3133], ["Ir", "1c", 0.5, 0.5, 0], ["Ir", "2h", 0.5, 0.5, 0.2037], ["Ir", "2h", 0.5, 0.5, 0.4059], ["Zn", "1b", 0, 0, 0.5]]}}, "values": {"formation_energy_eV_per_atom": -0.887, "energy_above_hull_meV_per_atom": 66, "cohesive_energy_eV_per_atom": 7.14, "band_gap_eV": 0.0, "states_at_fermi_level_per_eV_per_atom": 0.52, "unenhanced_sommerfeld_coefficient_mJ_per_K2_per_mol_of_atoms": 1.23, "density_g_per_cm3": 17.29, "volume_Å3_per_atom": 16.71, "magnetic_order": "none", "formation_energy_with_spin_orbit_eV_per_atom": -0.884, "band_gap_with_spin_orbit_eV": 0.0, "states_at_fermi_level_with_spin_orbit_per_eV_per_atom": 0.53, "dimensions_of_bonding": 3, "is_polar": false, "nearest_neighbours_Å": {"Hf–Ir": 2.74, "Ir–Zn": 2.74}, "neighbours": {"Hf1": "8 Ir (4 at 2.80 and 4 at 2.83 Å) and 6 Hf (1 at 3.14, 1 at 3.17 and 4 at 3.33 Å)", "Hf2": "8 Ir (4 at 2.74 and 4 at 2.87 Å), 1 Zn at 2.82 Å and 5 Hf (1 at 3.17 and 4 at 3.33 Å)", "Ir1": "8 Hf at 2.83 Å and 6 Ir (2 at 3.09 and 4 at 3.33 Å)", "Ir2": "8 Hf (4 at 2.80 and 4 at 2.87 Å) and 6 Ir (1 at 3.06, 1 at 3.09 and 4 at 3.33 Å)", "Ir3": "4 Zn at 2.74 Å, 4 Hf at 2.74 Å and 2 Ir at 2.80 and 3.06 Å", "Zn": "8 Ir at 2.74 Å and 2 Hf at 2.82 Å"}, "shortest_distances_of_other_pairs_Å": {"Zn–Zn": 3.33}, "lowest_mixture_of_other_formulas": [{"formula": "HfIr", "space_group": "Cmcm", "share_of_atoms": 0.6, "formation_energy_eV_per_atom": -1.053, "structure_is_by_analogy": true}, {"formula": "HfIr2Zn", "space_group": "Fm-3m", "share_of_atoms": 0.4, "formation_energy_eV_per_atom": -0.802, "structure_is_from": "the Materials Project"}], "energy_above_that_mixture_meV_per_atom": 66}, "notes_on_the_results": {"notes": ["No lower state came from starting with parallel or opposed spins."]}, "run_times": {"relaxation_and_ground_state": ["The learned potential PET-MAD, first guess at the structure, which DFT may not use (10 atoms): 13 s on 4 vCPUs (AMD EPYC).", "r²SCAN single point, 9 runs (10 atoms): from 13 s (50 k-points, spin-polarised) to 40 s (512 k-points) on 4 vCPUs, summing to 3.9 min.", "r²SCAN single point, 2 runs (20 atoms, 128 k-points, spin-polarised, light settings): 12 to 21 s each on 16 vCPUs (AMD EPYC).", "r²SCAN relaxation (10 atoms, 256 k-points, 5 steps): 10 s on 16 vCPUs (AMD EPYC).", "r²SCAN single point with band energies (10 atoms, 288 k-points, bands at 141 k-points): 17 s on 16 vCPUs (Intel Xeon).", "r²SCAN single point with density of states (10 atoms, 144 k-points, 1,152-point k-mesh for the density of states): 19 s on 4 vCPUs (AMD EPYC).", "r²SCAN+SOC single point with density of states (10 atoms, 144 k-points, 1,152-point k-mesh for the density of states): 24 s on 16 vCPUs (AMD EPYC).", "Together these used 40 vCPU-minutes."]}}